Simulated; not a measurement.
{"formula": "RbRa2Fe2F9", "space_group": "P1", "property": "orbital make-up of the electronic states", "method": {"name": "r²SCAN+U (U = 2.5 eV on Fe), with Löwdin's projections of the states", "program": "our DFT code", "known_error": "In our tests on eleven compounds of Cr to Ni, VASP's U, which acts on other orbitals than our DFT code's, gave the d states 1 to 9 points more of the valence edge, in one made the lowest empty state another band's, and moved the d states' centre up by up to 0.4 eV and the anion's p down by up to 0.6 in the five where those were compared, while another choice of orbitals often changes a share by 10 to 60% of itself."}, "notes": ["Our DFT code projects the states on free atoms' orbitals, made orthogonal by Löwdin's method, and our own script averages over energy, so counts and shares are approximate.", "A shell's centre is the mean energy of the middle 80% of its filled states, over all its element's atoms, and its marks are the means around their 10% and 90% points. Its count includes its share of the bonds, so a formally empty shell has one too.", "What a shell has below the lowest energy that is counted, as in the 2s bands of N, O and F, is left out, so its count can be short.", "Energies are from the valence-band top, and states are counted down to −12 eV, or −17 for Rb 4p. A shell may have gaps between its marks, so its centre is a mean and needn't be a level. Weight in a distant band can pull a mark far out, and the centre too.", "The U lowers the filled states of the shell that it acts on and raises the empty ones, so these figures depend on its size.", "The shares of the highest filled and the lowest empty state are means over any states that are degenerate with them. Those within 0.3 eV can differ, since a flatter band nearby can outweigh that state.", "The rest of the states lies in shells that aren't named, such as most elements' outer s, or in no orbital, as between the atoms. At the lowest empty state it is so large that the named shells are a poor description. Most metals' empty p shells aren't projected on, so their neighbours' counts and shares take in part of that weight.", "The empty d shell of Ra is projected on for the shares, and not for the counts.", "The d shell of Ra is wide enough to take in part of the neighbours' states, so its weight in the filled states can be too high.", "These states are calculated without spin–orbit coupling, which would split Rb 4p.", "The remaining notes are on the crystal's structure and ground state.", "Nearly all the compounds of Ra from which the hull is built are copies of like elements' compounds, so a missing competing phase is likelier than usual.", "In our tests on five chlorides and bromides, the gap in r²SCAN with a U was up to 1.5 eV too narrow. We have tested no fluoride, whose gap may be several eV too narrow.", "r²SCAN+U can choose the wrong magnetic order, or give one to a crystal that really has none.", "With a U, an order of the d orbitals can distort a crystal far more than it really does."], "caution": "The crystal's structure or ground state is in some doubt; see the notes after the results.", "structure": {"cell": {"a": 5.922, "b": 5.986, "c": 7.873, "alpha": 90.47, "beta": 112.05, "gamma": 119.06}, "sites": [["Rb", "1a", 0, 0, 0], ["Ra", "1a", 0.425, 0.2154, 0.6424], ["Ra", "1a", 0.8406, 0.4212, 0.2643], ["Fe", "1a", 0.2156, 0.6122, 0.8264], ["Fe", "1a", 0.6412, 0.822, 0.4649], ["F", "1a", 0.3846, 0.9389, 0.3226], ["F", "1a", 0.3858, 0.4315, 0.3284], ["F", "1a", 0.3872, 0.7019, 0.6297], ["F", "1a", 0.485, 0.4841, 0.9577], ["F", "1a", 0.4868, 0.0011, 0.9564], ["F", "1a", 0.898, 0.9368, 0.3276], ["F", "1a", 0.9157, 0.725, 0.6454], ["F", "1a", 0.924, 0.2265, 0.6293], ["F", "1a", 0.9686, 0.4786, 0.957]], "relaxed_in": "r²SCAN+U (U = 2.5 eV on Fe)", "starting_structure": "a guess, made by putting other elements into another crystal's structure, with its cell estimated from like compounds, by learned potentials and a fit to DFT's volumes"}, "values": {"filled_shells": {"Rb 4p": {"electrons_per_atom": 6.0, "centre_eV": -10.33, "lower_mark_eV": -10.7, "upper_mark_eV": -10.1}, "Fe 3d": {"electrons_per_atom": 6.2, "centre_eV": -3.35, "lower_mark_eV": -6.3, "upper_mark_eV": -0.4}, "F 2p": {"electrons_per_atom": 5.8, "centre_eV": -4.79, "lower_mark_eV": -6.4, "upper_mark_eV": -3.5}}, "shares_within_0.3_eV_of_the_valence_band_top_percent": {"Fe 3d": 92, "F 2p": 7, "the rest": 1}, "shares_within_0.3_eV_of_the_conduction_band_bottom_percent": {"Fe 3d": 92, "F 2p": 4, "Ra 6d": 1, "the rest": 3}, "shares_of_the_highest_filled_state_percent": {"Fe 3d": 91, "F 2p": 8}, "shares_of_the_lowest_empty_state_percent": {"Fe 3d": 31, "F 2p": 2, "Ra 6d": 2, "the rest": 65}}, "ground_state": {"method": "r²SCAN+U", "program": "our DFT code", "energy_above_hull_meV_per_atom": 6, "magnetic_order": "ferrimagnetic"}, "notes_on_the_results": {"notes": ["The highest energy at which Rb 4p holds most of the states is −10.17 eV, and the next band begins 2.90 eV above that.", "The remaining notes are on the crystal's structure and ground state.", "The crystal's structure is within 0.1 Å of space group Cm.", "The crystal's relaxation began in space group R3m with 14 atoms in the primitive cell, and didn't keep that symmetry.", "Its opposed Fe moments are equal, as in an antiferromagnet, and it counts as ferrimagnetic only because no symmetry relates their sites.", "The electrons with a U may settle in several states, and this is the lowest that a search found in this cell."]}, "run_times": {"this_property": ["Our DFT code, r²SCAN+U single point with density of states, 2 runs (14 atoms, 120 k-points, 1,056-point k-mesh for the density of states, spin-polarised): 6.2 to 6.4 min each on 16 vCPUs (Intel Xeon).", "Of these, the runs added for the analysis of the shells (methods run: r²SCAN+U) used 99 vCPU-minutes.", "Of these, the runs added for the analysis of the band edges (methods run: r²SCAN+U) used 1.7 vCPU-hours.", "A calculation may also rest on runs that weren't added for it."]}}